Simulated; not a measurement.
{"formula": "VRhPt6", "space_group": "P4/mmm", "property": "plasma frequency and Fermi velocity", "method": {"name": "r²SCAN", "program": "The DFT code and BoltzTraP2 26.3.1", "known_error": "In our tests on 28 metals, its plasma frequencies missed the measured ones by 13% in the median and were mostly too high, most of all in the magnets Fe and FeSn, at 1.7 and 2.6 times the measured."}, "notes": ["BoltzTraP2 interpolated the bands from 3825 irreducible k-points. The sums over the Fermi surface are at 300 K, without spin–orbit coupling. The plasma frequency is Drude's, unscreened. All electrons are taken to have one mean free path λ, which isn't calculated. Correlations that make electrons heavier are left out.", "These are the figures of the magnetic order that is given, and can change much with that order.", "The remaining notes are on the crystal's structure and ground state.", "r²SCAN can give a metal moments that are too large, or that the real one lacks, and can choose the wrong order."], "values": {"plasma_frequency_eV": 4.16, "rms_fermi_velocity_1e5_m_per_s": 2.74, "resistivity_times_mean_free_path_1e-16_ohm_m2": 8.8, "lowest_plasma_frequency_eV": 3.29, "highest_plasma_frequency_eV": 4.53, "resistivity_times_mean_free_path_along_best_axis_1e-16_ohm_m2": 7.66, "resistivity_times_mean_free_path_along_worst_axis_1e-16_ohm_m2": 12.5}, "structure": {"cell": {"a": 3.894, "c": 7.82}, "sites": [["V", "1a", 0, 0, 0], ["Rh", "1b", 0, 0, 0.5], ["Pt", "1c", 0.5, 0.5, 0], ["Pt", "1d", 0.5, 0.5, 0.5], ["Pt", "4i", 0, 0.5, 0.2441]], "relaxed_in": "r²SCAN", "starting_structure": "a calculated one from the Alexandria database"}, "ground_state": {"method": "r²SCAN", "program": "dft", "energy_above_hull_meV_per_atom": 47, "magnetic_order": "antiferromagnetic"}, "notes_on_the_results": {"notes": ["The plasma frequency is 4.53 eV in the ab plane and 3.29 along c, with a root mean square of 4.16. On their own k-mesh, these sums have 1.31 states per eV and atom at the Fermi level.", "The resistivity times λ is 7.66 × 10⁻¹⁶ Ω m² in the ab plane and 12.5 along c, with a harmonic mean of 8.80."]}, "run_times": {"this_property": ["r²SCAN single point with band energies, 27 runs (16 atoms, 392 k-points, spin-polarised): from 14 s (bands at 40 k-points) to 2.8 min (bands at 319 k-points) on 16 vCPUs, summing to 41 min.", "BoltzTraP2, band interpolation and Boltzmann transport, 5 runs (16 atoms, 36 bands): from 5 s (40 irreducible k-points) to 24 s (1,443 irreducible k-points) on 4 vCPUs (Intel Xeon), summing to 54 s.", "BoltzTraP2, band interpolation and Boltzmann transport (16 atoms, 36 bands, 3,825 irreducible k-points): 2.2 min on 32 vCPUs (AMD EPYC).", "Together these used 12 vCPU-hours."]}}